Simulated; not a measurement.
{"formula": "TiSbS2", "space_group": "R-3m", "property": "plasma frequency and Fermi velocity", "method": {"name": "r²SCAN", "program": "The DFT code and BoltzTraP2 26.3.1", "known_error": "In our tests on 28 metals, its plasma frequencies missed the measured ones by 13% in the median and were mostly too high, most of all in the magnets Fe and FeSn, at 1.7 and 2.6 times the measured."}, "notes": ["BoltzTraP2 interpolated the bands from 5385 irreducible k-points. The sums over the Fermi surface are at 300 K, without spin–orbit coupling. The plasma frequency is Drude's, unscreened. All electrons are taken to have one mean free path λ, which isn't calculated. Correlations that make electrons heavier are left out."], "values": {"plasma_frequency_eV": 5.3, "rms_fermi_velocity_1e5_m_per_s": 6.61, "resistivity_times_mean_free_path_1e-16_ohm_m2": 12.8, "lowest_plasma_frequency_eV": 4.2, "highest_plasma_frequency_eV": 5.77, "resistivity_times_mean_free_path_along_best_axis_1e-16_ohm_m2": 11.3, "resistivity_times_mean_free_path_along_worst_axis_1e-16_ohm_m2": 17.5}, "structure": {"cell": {"a": 3.398, "c": 25.157}, "sites": [["Ti", "3a", 0, 0, 0], ["Sb", "3b", 0, 0, 0.5], ["S", "6c", 0, 0, 0.3905]], "relaxed_in": "r²SCAN", "starting_structure": "a calculated one from the Alexandria database"}, "ground_state": {"method": "r²SCAN", "program": "dft", "energy_above_hull_meV_per_atom": 100, "magnetic_order": "none"}, "notes_on_the_results": {"notes": ["The plasma frequency is 5.77 eV in the ab plane and 4.20 along c, with a root mean square of 5.30. On their own k-mesh, these sums have 0.52 states per eV and atom at the Fermi level.", "The resistivity times λ is 11.3 × 10⁻¹⁶ Ω m² in the ab plane and 17.5 along c, with a harmonic mean of 12.8."]}, "run_times": {"this_property": ["r²SCAN single point with band energies, 6 runs (4 atoms, 675 k-points): from 8 s (bands at 111 k-points) to 16 s (bands at 320 k-points) on 4 vCPUs, summing to 71 s.", "r²SCAN single point with band energies, 4 runs (4 atoms, 675 k-points): from 5 s (bands at 765 k-points) to 13 s (bands at 2,693 k-points) on 16 vCPUs (AMD EPYC), summing to 39 s.", "BoltzTraP2, band interpolation and Boltzmann transport, 4 runs (4 atoms, 3 bands): from 8 s (111 irreducible k-points) to 29 s (1,914 irreducible k-points) on 4 vCPUs (AMD EPYC), summing to 58 s.", "BoltzTraP2, band interpolation and Boltzmann transport (4 atoms, 3 bands, 5,385 irreducible k-points): 1.8 min on 32 vCPUs (AMD EPYC).", "Together these used 78 vCPU-minutes."]}}